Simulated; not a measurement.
{"formula": "Y2Mo4O15", "space_group": "P2_1/c", "property": "the gap in a hybrid whose exact exchange follows the crystal's screening at every distance", "method": {"name": "a range-separated dielectric-dependent hybrid, starting from the crystal as relaxed in r²SCAN", "program": "dft", "run_in": "DD-RSH-CAM with spin–orbit coupling", "in_general": "DD-RSH-CAM (Chen et al., 2018, Phys. Rev. Materials 2, 073803) has full exact exchange at short range, and at long range a share 1/ε∞, by r²SCAN. Elements beyond Ni bring spin–orbit coupling, except beside some lanthanides. Zero-point motion is omitted. On 37 semiconductors without O or Cu, at measured cells, its mean error was 0.16 eV, and plain HSE06's 0.22. Many oxides' gaps are 0.5 to 1 eV too wide. The DFT code gives the permittivity, the screening and the levels. Our own scripts fit the range, and find the band edges, taking levels between the k-mesh's points from a like hybrid of shorter range.", "caveats": ["Where a band edge is made of d levels whose shell isn't full, DD-RSH-CAM's gap can be far too wide: by 1 to 3 eV in the monoxides from MnO to NiO (Liu et al., 2020, J. Phys.: Condens. Matter 32, 015502). In our tests it is 0.7 eV too wide in TiO₂, whose shell is empty, and in LiCoO₂, whose cobalt has no moment, it is 6.5 eV where HSE06 gives 4.2."]}, "notes": ["The DFT code calculated the crystal as relaxed in r²SCAN, with no atom moved, and made its orbitals self-consistent in the dielectric-dependent hybrid DD-RSH-CAM. Here its share of exact exchange falls from 100% at short range to 29.3% at long range, and the rest is PBE's. The share is half way down when two electrons are 0.37 Å apart.", "Where a band edge is made of d levels whose shell isn't full, DD-RSH-CAM's gap can be far too wide: by 1 to 3 eV in the monoxides from MnO to NiO (Liu et al., 2020, J. Phys.: Condens. Matter 32, 015502). In our tests it is 0.7 eV too wide in TiO₂, whose shell is empty, and in LiCoO₂, whose cobalt has no moment, it is 6.5 eV where HSE06 gives 4.2."], "structure": {"cell": {"a": 6.818, "b": 9.605, "c": 10.587, "beta": 105.27}, "sites": [["Y", "4e", 0.2892, 0.0231, 0.7246], ["Mo", "4e", 0.1196, 0.0962, 0.1551], ["Mo", "4e", 0.4195, 0.7435, 0.9893], ["O", "2a", 0, 0, 0], ["O", "4e", 0.0523, 0.0292, 0.2914], ["O", "4e", 0.1108, 0.2227, 0.6461], ["O", "4e", 0.2557, 0.6352, 0.3843], ["O", "4e", 0.2814, 0.6529, 0.0821], ["O", "4e", 0.3767, 0.0567, 0.1812], ["O", "4e", 0.3802, 0.168, 0.9006], ["O", "4e", 0.4791, 0.1266, 0.6039]], "relaxed_in": "r²SCAN", "starting_structure": "a measured one from the Crystallography Open Database"}, "values": {"band_gap_by_DD-RSH-CAM_in_eV": 6.62, "excess_of_the_least_direct_gap_over_the_band_gap_by_DD-RSH-CAM_in_eV": 0.06, "electronic_permittivity_by_r²SCAN": 3.41, "inverse_range_of_the_screening_in_Å⁻¹": 1.3}, "notes_on_the_results": {"notes": ["The share at long range is the inverse of the electronic permittivity, which by perturbation theory in r²SCAN is 3.41, the mean of the principal values 3.30, 3.44 and 3.49.", "The inverse range, μ = 1.30 Å⁻¹, is fitted to the screening, as calculated at 1530 wavevectors in the random-phase approximation on r²SCAN's bands.", "Band gap in DD-RSH-CAM, with spin–orbit coupling: 6.62 eV, indirect, from the zone-boundary point k = (0.5, 0, 0) to Γ. The least direct gap is 6.67 eV, at the zone-boundary point k = (0.5, 0, 0). Without the coupling the band gap is the same. The change that the coupling makes was found on a coarser k-mesh. Here k is in the reciprocal axes of the conventional cell."]}, "run_times": {"this_calculation": ["r²SCAN DFPT permittivity and Born charges with their ground state (42 atoms, 20 k-points, further k-points of its own for the field's response): 27 s on 16 vCPUs (AMD EPYC).", "RPA@r²SCAN dielectric matrix at one q-point with its ground state (42 atoms, 2 k-points, 2,790 empty bands, 100 eV screening cutoff): 2.3 min on 16 vCPUs (AMD EPYC).", "DD-RSH-CAM single point (42 atoms, 12 k-points): 2.8 min on 32 vCPUs (AMD EPYC).", "DD-RSH-CAM single point (42 atoms, 6 k-points): 2.6 min on 16 vCPUs (AMD EPYC).", "DD-RSH-CAM's screened stand-in single point with band energies (42 atoms, 12 k-points, bands at 7 k-points): 5.6 min on 32 vCPUs (Intel Xeon).", "DD-RSH-CAM's screened stand-in single point with band energies (42 atoms, 6 k-points, bands at 7 k-points): 9.4 min on 16 vCPUs (Intel Xeon).", "r²SCAN+SOC single point with band energies (42 atoms, 12 k-points, with a search for the band edges over many further k-points): 4 s on one H100 GPU.", "DD-RSH-CAM+SOC single point (42 atoms, 6 k-points): 18 min on 32 vCPUs (Intel Xeon).", "DD-RSH-CAM's screened stand-in+SOC single point with band energies (42 atoms, 6 k-points, bands at 1 k-point): 49 min on 16 vCPUs (Intel Xeon).", "Together these used 31 vCPU-hours and 4 s of an H100."]}}